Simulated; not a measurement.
{"fragment": "Cl", "formula": "Cl", "face": "HfSi(210)", "about": "Part of a network of reactions for the thermal atomic layer deposition of HfSi on itself. The slab was cut from the crystal at rev-vdW-DF2's lattice (a = 6.878, b = 3.778, c = 5.234 Å), and is 6.0 Å thick, with its lowest 42% of atoms held and Si outermost. In rev-vdW-DF2 it had the lowest surface energy of 39 endings of 9 low-index faces that aren't polar, each in its smallest cell, at chemical potentials midway between those of the film's equilibria with its two neighbouring solids. In rev-vdW-DF2's tests of this slab with Cl, CO and an adatom, a finer k-mesh than the energies' moved an energy of adsorption by up to 0.004 eV (0.2%), a wider cell (where the site was the same) by 0.009 eV (0.5%), and more held layers by 0.07 eV (4.1%), where the percentages are of those energies' mean size.", "method": "Plane-wave PAW DFT. rev-vdW-DF2 made the structures and vibrations, from starts that learned potentials proposed, and r²SCAN+rVV10, optB88-vdW and RPBE are single points on those structures. optB88-vdW is close kin to rev-vdW-DF2, so their agreement shows little, and RPBE has no dispersion, so it binds large fragments too weakly. A star marks what is adsorbed. Each fragment is alone in its cell on a clean face, where a film that grows is crowded and rough. Energies are electronic, with no zero-point energy unless they say so. The slab is Hf24Si24, with its lowest 20 atoms held, in a cell of 1.07 nm² by 22.5 Å, with a dipole correction. Its k-mesh is 2×2 shifted for structures and 3×3 for energies, which are extrapolated from a Gaussian smearing of 0.2 eV. Each energy had a search for lower electronic states. rev-vdW-DF2's also tested for a magnet, and the other methods have spin only where it found one. Free molecules and solids were relaxed in rev-vdW-DF2 too, in cells and meshes of their own, and each method has one cutoff for them and the slab. Atoms count as bonded within 1.22 times the sum of their covalent radii plus 0.1 Å, and hollows of different stacking aren't told apart. Wavenumbers are with the slab held still, so by the reduced mass the stretch of a bond to one of its atoms is too low, by up to about half where that atom is much the lighter.", "search": "The learned potential PET-MAD relaxed 32 starts, which were made by docking it at random sites. Another learned potential relaxed 48 more starts. DFT relaxed 2 of the proposed structures.", "known_errors": ["Against 9 binding energies of H, O and small molecules on Ru, Rh and Ir, derived from measurements, the mean absolute error was 0.33 eV (29% of the mean size) in rev-vdW-DF2, 0.49 (43%) in r²SCAN+rVV10, 0.33 (29%) in optB88-vdW and 0.29 (25%) in RPBE. In rev-vdW-DF2, all of them were too strong. RPBE's error is mostly that of NH₃ and two alkanes, which it binds too weakly or not at all. In rev-vdW-DF2, 7 differences between them of over 0.2 eV (0.61 on average) were 25% off, and 100% had the right sign. So rev-vdW-DF2 missed our pass mark (0.2 eV and 25%, with differences under 50% off and 85% right in sign). Trends between faces are barely tested. No measured case had a halogen, a precursor or a large ligand, or was on Mo or a compound.", "A random 75 early fragments were searched again, about three times as hard and from another seed. In rev-vdW-DF2 that found a state over 0.1 eV lower (3% of a mean formation energy) in 6 of them, by at most 0.8 eV. The larger ones among them had had about 50 to 65 starts on PET-MAD, where later ones have 112."], "adsorption_energy_eV": {"reaction": "Cl(g) → Cl*", "unpaired_electrons_in_the_gas": 1, "rev-vdW-DF2": -4.04, "r²SCAN+rVV10": -4.1, "optB88-vdW": -4.06, "RPBE": -3.65, "range": "0.45 eV, 11% of their mean size (0.06 eV without RPBE)", "signs": "agree"}, "formation_energy_eV": {"reaction": "HCl(g) → Cl* + 0.5 H2(g)", "rev-vdW-DF2": -1.76, "r²SCAN+rVV10": -1.83, "optB88-vdW": -1.86, "RPBE": -1.45, "range": "0.41 eV, 24% of their mean size (0.10 eV without RPBE)", "signs": "agree"}, "desorption": {"about": "Whole, by detailed balance with an ideal gas, assuming that every collision sticks with no barrier, on 15 sites a nm². It may react sooner. The adsorbate's atoms vibrate harmonically on a rigid slab, with imaginary modes and those under 50 cm⁻¹ raised to that, which understates the entropy of what is loosely bound.", "°C": [200, 300, 400], "rev-vdW-DF2_zero_point_change_on_adsorbing_eV": 0.03, "free_energy_of_adsorption_at_10_Pa_eV": {"rev-vdW-DF2": [-3.07, -2.87, -2.67], "r²SCAN+rVV10": [-3.13, -2.93, -2.73], "optB88-vdW": [-3.1, -2.9, -2.7], "RPBE": [-2.69, -2.49, -2.29]}, "log10_rate_constant_per_s": {"rev-vdW-DF2": [-28.6, -21.1, -15.9], "r²SCAN+rVV10": [-29.2, -21.7, -16.4], "optB88-vdW": [-28.9, -21.4, -16.2], "RPBE": [-24.5, -17.8, -13.1], "range": [4.7, 3.9, 3.3], "range_without_RPBE": [0.6, 0.6, 0.5]}}, "in_rev-vdW-DF2": {"bonded": "Cl to 1 Hf", "bonds_to_the_slab_Å": {"Cl1–Hf(s)": [2.37]}, "bader_charge_e": -0.62, "work_function_eV": {"clean": 4.4, "with_it": 4.91}, "d_band_centre_of_the_bonded_atoms_when_clean_eV": 1.36, "largest_move_of_a_slab_atom_Å": 0.31, "wavenumbers_cm-1": "55 77 302", "poses_and_their_eV_above_it_on_the_structures_mesh": [["Cl to 1 Hf", 0.0], ["Cl to 2 Hf", 0.24]], "structure_Å": "Cl1 0.00 0.00 2.23; Hf(s) -0.04 0.22 -0.13"}, "run_times": ["a search for a fragment's poses with the learned potential PET-MAD (49 atoms): 37 s on 16 vCPUs (AMD EPYC).", "relaxations with a learned potential, and not DFT (49 atoms): 5 s on one shared H100.", "rev-vdW-DF2 relaxation of a slab, 3 runs (48 to 49 atoms): 37 to 278 s each on 16 vCPUs (AMD EPYC, Intel Xeon).", "rev-vdW-DF2 single point on a slab, with a search for lower electronic states, 3 runs (48 to 49 atoms): 25 to 421 s each on 16 vCPUs (Intel Xeon).", "r²SCAN+rVV10 single point on a slab, with a search for lower electronic states, 2 runs (48 to 49 atoms): 90 to 120 s each on 16 vCPUs (AMD EPYC, Intel Xeon).", "optB88-vdW single point on a slab, with a search for lower electronic states, 2 runs (48 to 49 atoms): 50 to 52 s each on 16 vCPUs (AMD EPYC, Intel Xeon).", "RPBE single point on a slab, with a search for lower electronic states, 2 runs (48 to 49 atoms): 24 to 30 s each on 16 vCPUs (AMD EPYC).", "rev-vdW-DF2 force constants of an adsorbate by finite differences in the DFT code (49 atoms): 183 s on 16 vCPUs (Intel Xeon)."]}